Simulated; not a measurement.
{"material": "Cr₃Si on InAlAs₂(110)", "family": "semiconductors under one contact", "design": {"semiconductor": "InAlAs2", "face": "(110)", "contact": "Cr3Si"}, "name": "Cr₃Si on InAlAs₂(110)", "semiconductor": "InAlAs2", "semiconductor_face": "(110)", "contact": "Cr3Si", "contact_structure": "A15", "contact_space_group": "Pm-3n", "spin": "none, so any magnetic order is left out", "terminating_element": null, "segregated_element": null, "method": "Periodic cells of alternating semiconductor and contact, each with two interfaces and its own orientation of the contact, which takes the strain. The learned potential PET-MAD chose each cell's endings and arrangement. Our DFT code then relaxed all but the semiconductor's middle in r²SCAN (PAW, 480 eV). A barrier joins r²SCAN's Fermi level to the bulk's HSE06 band edges through the electrostatic potential in that middle, with spin–orbit coupling in the valence edge. It and the interface energy are means of the cell's two interfaces. The interface energy is against the bulk semiconductor and the strained contact, whose strain energy is the learned potential's, at the chemical potentials given, which are in the middle of any range that is left free, and against the pure element for any added atoms. That with no reservoir has each cell at the potentials that favour it least, of those that the two crystals allow with the difference between the two mixed elements held as given. A relaxation has settled once its forces are under 0.12 eV/Å and the next step promises under 0.03 eV, or once they are under 0.35 eV/Å and two steps have gained under 0.03 eV.", "check_against_measurements": {"summary": "The calculated electron barriers were compared with 84 published values, for cleanly laid metals and a few silicides on 16 semiconductors, and their difference between two semiconductors under one contact was 0.42 eV off (root mean square), or 0.38 eV without two partly finished cases. Diamond, SiC, GaN and ZnO were then set aside, as their barriers had been 0.6 to 1.2 eV off in separate checks of changing the contact, and on the other eleven it was 0.30 eV off, against 0.58 eV for predicting none, with barriers that were 0.16 eV too low on average, and nearly 0.4 eV on ZnS, ZnTe and CdTe. The difference between two contacts on one III–V crystal was worse than predicting none, and so was that between two nitrides or other such compounds on Si or Ge. On Ge, counting a later comparison, six of the seven contacts that were calculated under 0.35 eV measure 0.49 to 0.60. The ordered alloys, InAs, GaSb, AlSb, AlP, BP, BAs, BeTe, CdSe, the polar faces of CdS, compound contacts on any of these but Si and Ge, hole barriers, interface energies and the effect of changing the face are unchecked.", "properties": {"electron barrier": {"bar": "missed, with an error in a change of 0.42 eV, against a bar of 0.40 and 1.50 for predicting no change, once two partly finished cases are counted", "least_change_taken_as_resolved": "0.45 eV"}}, "failed": {"a barrier's change between two contacts on one III–V crystal": "an error in a change of 0.22 eV, against a bar of 0.40 and 0.17 for predicting no change", "a barrier's change between two nitrides or other such compounds on Si or Ge": "an error in a change of 0.36 eV, against a bar of 0.40 and 0.26 for predicting no change"}}, "notes": ["with one cell, the barrier is that of the arrangement found, and another search could give a different one", "arsenic's chemical potential is against its layers as r²SCAN relaxed them, which lie much further apart than in grey arsenic", "every interface is clean and at 0 K; the search lets the outer 3 to 4 Å of each crystal mix, which for a reactive metal can take up most or all of the contact, as that may be only 11 Å thick", "the search is short and can miss the lowest arrangement, and the barriers have no image lowering or band bending", "the k-mesh is shifted to leave out the zone's centre, so states at a band's very edge aren't sampled; a negative barrier means that the Fermi level lies in the band, and its size is rough", "VASP supplied the band edges' small steps from the k-mesh to the true extrema, and the spin–orbit shift", "the two mixed elements' chemical potentials differ as the energies of formation of InAs and AlAs do, or as nearly as the contact allows", "InAlAs₂ is an ordered crystal, which stands for the alloy with equal parts"], "electron_barrier_eV": 0.19, "hole_barrier_eV": 1.17, "hse06_band_gap_eV": 1.36, "interface_energy_J_per_m2": 2.31, "interface_energy_with_no_reservoir_J_per_m2": 2.37, "values_are": "means over the cells", "cells_without_a_result": 0, "barrier_standard_error_eV": 0.14, "barrier_standard_error_is": "from the 0.14 eV by which such a contact's cells usually scatter", "chemical_potentials_against_the_elements_eV": {"In": -0.37, "Al": -0.85, "As": -0.37, "Cr": -0.23, "Si": -0.7}, "cells": [{"contact_face": "(100)", "contact_strains_percent": [-1.6, -6.9], "area_angstrom2": 73.6, "formula": "Al21As39Cr82In18Si28", "electron_barrier_eV": 0.19, "hole_barrier_eV": 1.17, "interface_energy_J_per_m2": 2.31, "k_mesh": [4, 2, 1], "largest_force_eV_per_angstrom": 0.071, "relaxation_settled": true, "thickest_mixed_layer_angstrom": 0.0, "contact_atoms": 110, "contact_atoms_over_3.6_angstrom_from_the_semiconductors": 78, "structure_from_the_learned_potential": {"lattice_angstrom": [[0.0, 5.901, 0.0], [-12.467, 0.0, 0.0], [0.993, 2.928, 42.564]], "species": ["Si", "Cr", "Cr", "Cr", "Si", "Cr", "Cr", "Cr", "Cr", "Cr", "Si", "Si", "Cr", "Cr", "Cr", "Cr", "Cr", "Si", "Cr", "Cr", "Cr", "Cr", "Si", "Cr", "Si", "Cr", "Si", "Cr", "Cr", "As", "Al", "Al", "As", "Al", "As", "As", "As", "In", "As", "In", "In", "Al", "Al", "As", "Al", "As", "As", "As", "As", "As", "In", "In", "In", "Al", "As", "Al", "As", "Al", "As", "As", "As", "As", "In", "In", "In", "Al", "As", "Al", "As", "Al", "As", "As", "As", "As", "In", "In", "In", "Al", "As", "Al", "As", "Al", "As", "As", "As", "As", "In", "In", "In", "Al", "As", "As", "Al", "Al", "As", "In", "As", "In", "As", "As", "In", "As", "Al", "As", "Al", "Al", "As", "Cr", "Si", "Cr", "Cr", "Si", "Cr", "Si", "Cr", "Cr", "Cr", "Cr", "Si", "Cr", "Cr", "Cr", "Cr", "Cr", "Si", "Si", "Cr", "Cr", "Cr", "Si", "Cr", "Cr", "Cr", "Cr", "Cr", "Si", "Cr", "Cr", "Cr", "Cr", "Si", "Si", "Si", "Si", "Cr", "Cr", "Cr", "Cr", "Cr", "Cr", "Cr", "Cr", "Cr", "Cr", "Cr", "Cr", "Si", "Si", "Si", "Si", "Cr", "Cr", "Cr", "Cr", "Cr", "Cr", "Cr", "Cr", "Cr", "Cr", "Cr", "Cr", "Si", "Si", "Si", "Si", "Cr", "Cr", "Cr", "Cr", "Cr", "Cr", "Cr", "Cr", "Cr", "Cr", "Cr", "Cr"], "cartesian_positions_angstrom": [[-0.702, 3.744, -15.734], [-7.726, 5.978, -15.729], [-6.148, 1.531, -15.713], [-12.387, 1.517, -15.702], [-6.928, 3.754, -15.701], [-3.042, 4.464, -15.691], [-1.474, 5.967, -15.69], [-10.82, 3.029, -15.694], [-9.275, 4.469, -15.687], [-4.592, 3.021, -15.669], [-10.056, 0.799, -15.676], [-3.814, 0.799, -15.652], [-8.504, 2.29, -14.531], [-2.247, 2.271, -14.474], [-11.606, 5.204, -14.471], [-5.358, 5.214, -14.467], [-12.332, 3.039, -13.558], [-6.944, 0.8, -13.549], [-1.512, 4.457, -13.515], [-7.728, 4.495, -13.484], [-2.974, 5.917, -13.467], [-9.234, 5.972, -13.45], [-0.693, 0.796, -13.445], [-10.887, 1.569, -13.438], [-3.818, 3.721, -13.417], [-6.153, 3.048, -13.416], [-10.034, 3.762, -13.358], [-4.618, 1.509, -13.352], [-8.389, 2.306, -12.319], [-2.544, 1.975, -11.972], [-11.829, 5.162, -11.866], [-5.205, 5.282, -11.841], [-6.151, 1.727, -11.261], [-7.951, 5.632, -11.206], [-10.142, 1.023, -11.151], [-4.157, 4.744, -9.526], [-12.457, 4.537, -9.515], [-2.147, 3.034, -9.505], [-8.236, 4.452, -9.106], [-10.383, 2.945, -9.28], [-6.042, 3.052, -8.986], [-0.022, 5.864, -7.332], [-4.108, 5.891, -7.3], [-2.073, 1.394, -7.399], [-8.347, 5.933, -7.183], [-10.427, 1.321, -7.247], [-6.206, 1.254, -7.174], [-8.311, 4.554, -5.194], [-4.156, 4.554, -5.194], [0.0, 4.554, -5.194], [-10.389, 2.951, -5.194], [-6.233, 2.951, -5.194], [-2.078, 2.951, -5.194], [-8.311, 0.0, -3.117], [-10.389, 1.348, -3.117], [-4.156, 0.0, -3.117], [-6.233, 1.348, -3.117], [0.0, 0.0, -3.117], [-2.078, 1.348, -3.117], [-8.311, 4.554, -1.039], [-4.156, 4.554, -1.039], [0.0, 4.554, -1.039], [-10.389, 2.951, -1.039], [-6.233, 2.951, -1.039], [-2.078, 2.951, -1.039], [-8.311, 0.0, 1.039], [-10.389, 1.348, 1.039], [-4.156, 0.0, 1.039], [-6.233, 1.348, 1.039], [0.0, 0.0, 1.039], [-2.078, 1.348, 1.039], [-8.311, 4.554, 3.117], [-4.156, 4.554, 3.117], [0.0, 4.554, 3.117], [-10.389, 2.951, 3.117], [-6.233, 2.951, 3.117], [-2.078, 2.951, 3.117], [-8.311, 0.0, 5.194], [-10.389, 1.348, 5.194], [-4.156, 0.0, 5.194], [-6.233, 1.348, 5.194], [0.0, 0.0, 5.194], [-2.078, 1.348, 5.194], [-4.17, 4.51, 7.207], [-12.411, 4.558, 7.32], [-8.355, 4.582, 7.339], [-2.037, 2.996, 7.199], [-6.295, 2.973, 7.235], [-10.374, 2.899, 7.323], [-4.191, 5.924, 9.192], [-2.064, 1.276, 9.191], [-6.27, 1.328, 9.29], [-12.447, 5.906, 9.41], [-8.328, 5.883, 9.466], [-10.392, 1.384, 9.535], [-1.912, 3.04, 11.037], [-4.085, 4.472, 11.145], [-6.211, 2.945, 11.327], [-8.293, 4.524, 11.614], [-0.04, 4.737, 11.618], [-10.473, 3.055, 11.609], [-6.026, 1.034, 13.215], [-3.836, 5.627, 13.265], [-2.034, 1.715, 13.323], [-1.101, 5.256, 13.917], [-7.694, 5.146, 13.958], [-10.915, 1.938, 14.038], [-4.27, 2.292, 14.385], [-5.922, 3.739, 15.425], [-0.511, 1.489, 15.421], [-2.039, 3.026, 15.487], [-12.174, 3.701, 15.486], [-6.779, 1.548, 15.506], [-9.051, 0.775, 15.508], [-5.126, 5.949, 15.513], [-3.619, 4.476, 15.55], [-11.33, 5.895, 15.541], [-9.867, 4.438, 15.589], [-2.836, 0.78, 15.615], [-8.221, 3.014, 15.633], [-1.25, 5.194, 16.538], [-7.494, 5.182, 16.547], [-10.602, 2.25, 16.543], [-4.391, 2.27, 16.601], [-12.171, 0.777, 17.722], [-5.943, 0.778, 17.745], [-0.483, 2.999, 17.744], [-5.163, 4.448, 17.757], [-6.709, 3.007, 17.768], [-2.818, 3.733, 17.77], [-9.83, 5.945, 17.763], [-11.398, 4.442, 17.762], [-8.275, 1.495, 17.773], [-2.036, 1.51, 17.782], [-3.615, 5.957, 17.799], [-9.059, 3.721, 17.805], [-4.379, 2.247, 18.921], [-1.259, 5.206, 18.868], [-10.619, 2.238, 18.879], [-7.491, 5.201, 18.874], [-2.814, 0.772, 20.048], [-12.172, 3.722, 20.03], [-9.055, 0.771, 20.036], [-5.94, 3.728, 20.04], [-3.604, 4.45, 20.044], [-0.485, 1.497, 20.031], [-9.842, 4.448, 20.045], [-6.72, 1.498, 20.04], [-2.035, 3.0, 20.04], [-11.391, 5.948, 20.029], [-8.269, 2.994, 20.047], [-5.154, 5.951, 20.042], [-4.378, 2.249, 21.182], [-1.26, 5.197, 21.178], [-10.613, 2.248, 21.177], [-7.497, 5.198, 21.177], [-2.82, 3.725, 22.322], [-12.172, 0.773, 22.312], [-9.055, 3.723, 22.318], [-5.937, 0.774, 22.319], [-2.036, 1.5, 22.322], [-11.388, 4.448, 22.316], [-8.271, 1.498, 22.316], [-5.152, 4.45, 22.32], [-0.488, 2.998, 22.318], [-9.84, 5.947, 22.316], [-6.722, 2.997, 22.319], [-3.604, 5.949, 22.324], [-4.376, 2.246, 23.461], [-1.262, 5.199, 23.456], [-10.616, 2.247, 23.453], [-7.497, 5.199, 23.454], [-2.821, 0.77, 24.607], [-12.172, 3.721, 24.598], [-9.058, 0.778, 24.595], [-5.931, 3.722, 24.589], [-3.601, 4.447, 24.607], [-0.491, 1.498, 24.59], [-9.838, 4.448, 24.596], [-6.722, 1.499, 24.595], [-2.04, 2.998, 24.608], [-11.387, 5.945, 24.589], [-8.273, 3.0, 24.596], [-5.152, 5.95, 24.6], [-4.374, 2.255, 25.768], [-1.267, 5.189, 25.755], [-10.608, 2.251, 25.761], [-7.497, 5.197, 25.713]]}, "structure_relaxed_in_r2scan": {"lattice_angstrom": [[0.0, 5.901, 0.0], [-12.467, 0.0, 0.0], [0.999, 2.916, 42.73]], "species": ["Si", "Cr", "Cr", "Cr", "Si", "Cr", "Cr", "Cr", "Cr", "Cr", "Si", "Si", "Cr", "Cr", "Cr", "Cr", "Cr", "Si", "Cr", "Cr", "Cr", "Cr", "Si", "Cr", "Si", "Cr", "Si", "Cr", "Cr", "As", "Al", "Al", "As", "Al", "As", "As", "As", "In", "As", "In", "In", "Al", "Al", "As", "Al", "As", "As", "As", "As", "As", "In", "In", "In", "Al", "As", "Al", "As", "Al", "As", "As", "As", "As", "In", "In", "In", "Al", "As", "Al", "As", "Al", "As", "As", "As", "As", "In", "In", "In", "Al", "As", "Al", "As", "Al", "As", "As", "As", "As", "In", "In", "In", "Al", "As", "As", "Al", "Al", "As", "In", "As", "In", "As", "As", "In", "As", "Al", "As", "Al", "Al", "As", "Cr", "Si", "Cr", "Cr", "Si", "Cr", "Si", "Cr", "Cr", "Cr", "Cr", "Si", "Cr", "Cr", "Cr", "Cr", "Cr", "Si", "Si", "Cr", "Cr", "Cr", "Si", "Cr", "Cr", "Cr", "Cr", "Cr", "Si", "Cr", "Cr", "Cr", "Cr", "Si", "Si", "Si", "Si", "Cr", "Cr", "Cr", "Cr", "Cr", "Cr", "Cr", "Cr", "Cr", "Cr", "Cr", "Cr", "Si", "Si", "Si", "Si", "Cr", "Cr", "Cr", "Cr", "Cr", "Cr", "Cr", "Cr", "Cr", "Cr", "Cr", "Cr", "Si", "Si", "Si", "Si", "Cr", "Cr", "Cr", "Cr", "Cr", "Cr", "Cr", "Cr", "Cr", "Cr", "Cr", "Cr"], "cartesian_positions_angstrom": [[-0.702, 3.766, -15.784], [-7.732, 5.99, -15.796], [-6.157, 1.576, -15.783], [-12.386, 1.547, -15.773], [-6.931, 3.779, -15.776], [-3.042, 4.509, -15.77], [-1.477, 5.976, -15.781], [-10.819, 3.027, -15.759], [-9.273, 4.498, -15.743], [-4.601, 3.039, -15.739], [-10.064, 0.82, -15.751], [-3.824, 0.826, -15.731], [-8.505, 2.314, -14.596], [-2.26, 2.275, -14.591], [-11.58, 5.208, -14.557], [-5.373, 5.25, -14.547], [-12.391, 3.043, -13.577], [-6.932, 0.826, -13.619], [-1.513, 4.453, -13.53], [-7.718, 4.51, -13.527], [-2.995, 5.992, -13.514], [-9.251, 5.993, -13.521], [-0.69, 0.78, -13.513], [-10.889, 1.549, -13.45], [-3.809, 3.776, -13.494], [-6.148, 3.085, -13.437], [-10.047, 3.758, -13.389], [-4.596, 1.557, -13.338], [-8.412, 2.27, -12.383], [-2.395, 2.146, -12.065], [-11.903, 5.147, -11.907], [-5.175, 5.28, -11.907], [-6.179, 1.748, -11.275], [-7.965, 5.669, -11.259], [-10.2, 0.988, -11.151], [-4.166, 4.745, -9.519], [-12.465, 4.55, -9.495], [-2.146, 3.036, -9.485], [-8.262, 4.472, -9.155], [-10.402, 2.937, -9.321], [-6.072, 3.076, -9.005], [-0.011, 5.867, -7.336], [-4.121, 5.892, -7.308], [-2.074, 1.387, -7.38], [-8.346, 5.927, -7.213], [-10.418, 1.338, -7.25], [-6.216, 1.274, -7.183], [-8.311, 4.554, -5.194], [-4.156, 4.554, -5.194], [0.0, 4.554, -5.194], [-10.389, 2.951, -5.194], [-6.233, 2.951, -5.194], [-2.078, 2.951, -5.194], [-8.311, 0.0, -3.117], [-10.389, 1.348, -3.117], [-4.156, 0.0, -3.117], [-6.233, 1.348, -3.117], [0.0, 0.0, -3.117], [-2.078, 1.348, -3.117], [-8.311, 4.554, -1.039], [-4.156, 4.554, -1.039], [0.0, 4.554, -1.039], [-10.389, 2.951, -1.039], [-6.233, 2.951, -1.039], [-2.078, 2.951, -1.039], [-8.311, 0.0, 1.039], [-10.389, 1.348, 1.039], [-4.156, 0.0, 1.039], [-6.233, 1.348, 1.039], [0.0, 0.0, 1.039], [-2.078, 1.348, 1.039], [-8.311, 4.554, 3.117], [-4.156, 4.554, 3.117], [0.0, 4.554, 3.117], [-10.389, 2.951, 3.117], [-6.233, 2.951, 3.117], [-2.078, 2.951, 3.117], [-8.311, 0.0, 5.194], [-10.389, 1.348, 5.194], [-4.156, 0.0, 5.194], [-6.233, 1.348, 5.194], [0.0, 0.0, 5.194], [-2.078, 1.348, 5.194], [-4.174, 4.516, 7.206], [-12.418, 4.553, 7.296], [-8.352, 4.574, 7.313], [-2.046, 2.992, 7.213], [-6.288, 2.965, 7.252], [-10.377, 2.894, 7.333], [-4.191, 5.915, 9.217], [-2.071, 1.282, 9.195], [-6.262, 1.335, 9.302], [-12.458, 5.892, 9.396], [-8.316, 5.869, 9.448], [-10.393, 1.358, 9.504], [-1.94, 3.049, 11.049], [-4.108, 4.479, 11.176], [-6.225, 2.927, 11.375], [-8.304, 4.518, 11.572], [-0.044, 4.726, 11.588], [-10.475, 3.043, 11.57], [-6.069, 0.966, 13.193], [-3.838, 5.647, 13.297], [-2.058, 1.724, 13.317], [-1.058, 5.253, 13.957], [-7.765, 5.121, 13.97], [-10.746, 2.108, 14.115], [-4.287, 2.25, 14.422], [-5.93, 3.726, 15.433], [-0.48, 1.528, 15.383], [-2.03, 3.053, 15.48], [-12.158, 3.746, 15.539], [-6.773, 1.52, 15.491], [-9.04, 0.75, 15.557], [-5.136, 5.96, 15.551], [-3.6, 4.481, 15.563], [-11.344, 5.96, 15.561], [-9.862, 4.423, 15.578], [-2.816, 0.795, 15.66], [-8.276, 3.011, 15.626], [-1.255, 5.22, 16.591], [-7.465, 5.175, 16.601], [-10.613, 2.245, 16.635], [-4.387, 2.283, 16.636], [-12.174, 0.796, 17.774], [-5.947, 0.787, 17.787], [-0.485, 3.008, 17.782], [-5.155, 4.466, 17.783], [-6.702, 2.995, 17.799], [-2.814, 3.746, 17.815], [-9.827, 5.946, 17.823], [-11.392, 4.478, 17.814], [-8.27, 1.516, 17.814], [-2.039, 1.542, 17.823], [-3.616, 5.957, 17.836], [-9.053, 3.734, 17.829], [-4.374, 2.258, 18.957], [-1.257, 5.227, 18.891], [-10.616, 2.259, 18.916], [-7.489, 5.208, 18.906], [-2.806, 0.787, 20.103], [-12.171, 3.741, 20.081], [-9.053, 0.787, 20.088], [-5.936, 3.742, 20.087], [-3.594, 4.478, 20.096], [-0.471, 1.522, 20.091], [-9.833, 4.473, 20.096], [-6.714, 1.518, 20.096], [-2.035, 3.009, 20.092], [-11.394, 5.958, 20.086], [-8.272, 3.005, 20.094], [-5.16, 5.961, 20.093], [-4.375, 2.265, 21.238], [-1.257, 5.214, 21.245], [-10.611, 2.265, 21.25], [-7.492, 5.218, 21.236], [-2.819, 3.74, 22.384], [-12.167, 0.788, 22.385], [-9.046, 3.739, 22.382], [-5.932, 0.79, 22.387], [-2.038, 1.523, 22.391], [-11.389, 4.47, 22.381], [-8.273, 1.519, 22.38], [-5.157, 4.474, 22.384], [-0.479, 3.007, 22.386], [-9.83, 5.955, 22.379], [-6.711, 3.005, 22.387], [-3.595, 5.959, 22.387], [-4.372, 2.263, 23.532], [-1.262, 5.216, 23.521], [-10.61, 2.265, 23.526], [-7.49, 5.214, 23.531], [-2.82, 0.791, 24.692], [-12.168, 3.738, 24.679], [-9.055, 0.789, 24.68], [-5.925, 3.734, 24.668], [-3.587, 4.472, 24.682], [-0.482, 1.524, 24.676], [-9.833, 4.466, 24.669], [-6.712, 1.523, 24.672], [-2.041, 3.01, 24.682], [-11.39, 5.957, 24.673], [-8.279, 3.004, 24.678], [-5.151, 5.956, 24.68], [-4.375, 2.275, 25.877], [-1.266, 5.21, 25.859], [-10.608, 2.254, 25.866], [-7.493, 5.205, 25.809]]}}], "notes_on_the_results": {"notes": ["the search could add or remove atoms at the chemical potentials given, as if from a reservoir, and the interface energy includes what that gained; had the two crystals been their only source, with pure elements left over or the alloy's proportions shifted, the same cells would give 2.37 J/m², or less if those elements reacted in turn"]}, "run_times": ["structure search with the learned potential PET-MAD (188 atoms): 858 s on 16 vCPUs (AMD EPYC).", "r²SCAN relaxation in our DFT code (188 atoms): 398 s on 16 vCPUs (AMD EPYC).", "r²SCAN single point in our DFT code (188 atoms): 890 s on 16 vCPUs (AMD EPYC)."]}